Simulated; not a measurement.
{"formula": "Ca2Ir3AlSi4", "space_group": "P-4m2", "property": "optical response and colour of a metal", "method": {"name": "r²SCAN", "program": "dft", "known_error": "In our tests on 21 metals, its reflectance near 633 nm missed the measured one by 4 percentage points in the median, but by 19 to 28 in copper, TiN and AuAl₂, and in an earlier test by 38 in VN."}, "notes": ["The spectrum is that of independent particles, without local fields or spin–orbit coupling. The free electrons' damping isn't calculated, but taken as 0.1 eV. The transitions between bands are smeared by 0.1 eV, and their lifetimes, which would smooth peaks and dips, are left out.", "A reflectance is a flat surface's at normal incidence, and the colour is that of its mirror reflection in daylight. They and ε are means over polarisations. The film is free-standing and has that mean ε, and the sunlight is AM1.5G. The sphere is far smaller than the wavelength, and a value for a range is a mean over photon energy. The dip is the lowest clear local minimum from 390 to 750 nm, and its place is only rough.", "The lowest plasmon is taken as the first energy at which ε₁ rises through zero with an ε₂ under 2, or under 5 if that zero is sharp. The strongest peak of energy loss can lie far higher. Over 8 eV ε₁ often grazes zero, so the plasmon can be many eV wide, and another zero could have counted. Its energy hasn't been tested against measurement."], "values": {"unscreened_plasma_energy_of_free_electrons_eV": 4.5, "least_unscreened_plasma_energy_over_polarisations_eV": 2.87, "polarisation_of_plasmon_and_onset": "across c", "lowest_plasmon_eV": 18.02, "interband_onset_eV": null, "reflectance_percent": {"450 nm": 40, "550 nm": 55, "633 nm": 65, "650 nm": 66}, "permittivity_at_633_nm": {"ε1": -9.7, "ε2": 13}, "dip_in_reflectance": {"wavelength_nm": 430, "reflectance_percent": 38}, "interband_ε2": {"0.5 eV": 93, "0.75 eV": 46, "1 eV": 33, "1.25 eV": 30, "1.5 eV": 20, "2 eV": 12, "3 eV": 9.3, "5 eV": 6.5}, "plasmonic_quality_−ε1/ε2_at_633_nm": 0.73, "colour_CIELAB": {"L*": 79, "a*": 4, "b*": 16, "C*": 16}, "sunlight_absorbed_by_an_opaque_piece_percent": 37, "daylight_through_a_10_nm_film_percent": 39, "width_of_hyperbolic_range_eV": 0.0, "absorption_of_a_small_sphere_in_water_um2_per_um3": {"400 to 700 nm": 25, "700 to 1350 nm": 4.8}, "mean_interband_ε2_from_800_to_2500_nm": 39}, "structure": {"cell": {"a": 4.032, "c": 10.437}, "sites": [["Ca", "2g", 0, 0.5, 0.2537], ["Ir", "1a", 0, 0, 0], ["Ir", "2g", 0, 0.5, 0.6248], ["Al", "1b", 0.5, 0.5, 0], ["Si", "1c", 0.5, 0.5, 0.5], ["Si", "1d", 0, 0, 0.5], ["Si", "2g", 0, 0.5, 0.8575]], "relaxed_in": "r²SCAN", "starting_structure": "a calculated one from the Alexandria database"}, "ground_state": {"method": "r²SCAN", "program": "dft", "energy_above_hull_meV_per_atom": 79, "magnetic_order": "none"}, "notes_on_the_results": {"notes": ["The free electrons' plasma energy is 4.50 eV (5.1 across c and 2.9 along c). The plasmon is given for light polarised across c, where the crystal conducts best. That polarisation's ε₁ first rises through zero at 2.92 eV, but with an ε₂ of 8.5 that is too damped to count as a plasmon. The lowest zero that is sharp, or has little loss, is the plasmon at 18.02 eV.", "For light polarised across c, the ε₂ of the transitions between bands is already over 1 at 0.3 eV, the lowest energy that is looked at, so no onset is given. A clear window, in which it stays under 1 just above the plasmon, is looked for only where the plasmon lies under 5 eV.", "The absorption of a small sphere of it in water has no strong, clear peak between 0.5 and 5 eV, but rises to 53 μm² per μm³ by 5 eV. The sphere's plasmon needs ε₁ near −3.5 and a small ε₂.", "From 5.57 eV to 6.07 eV, ε₁ is negative for one polarisation and positive for another, and that is the widest of several such stretches. But to count as hyperbolic it has to be larger in size than ε₂ in both, and no such range is 0.05 eV wide. Within that stretch it comes nearest at 5.92 eV, where ε is 2.5 + 6.3i across c and −0.48 + 6.6i along c."]}, "run_times": {"this_property": ["r²SCAN single point with independent-particle optics (10 atoms, 384 k-points, 192-point k-mesh for the optics, 125 bands, k·p interpolation between the k-points): 71 s on 4 vCPUs (AMD EPYC)."]}}